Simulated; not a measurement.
{"film": "amorphous In–Zn oxide (In:Zn = 1:5)", "defect": "one added H", "method": "Plane-wave PAW DFT in VASP 6.6.1, with the potentials In_d, Ga_d_GW, Zn, O and H, at 450 eV, in a periodic amorphous cell of about 72 metal atoms, made self-consistent at the one k-point (¼, ¼, ¼). Each run begins with a rough one in PBEsol, which in a charged cell gives a BRMIX warning, as it starts from neutral atoms. Every run is a single point at a structure that r²SCAN relaxed in our DFT code, in a cell that a learned potential had quenched. A defect's structure is a minimum from a search about one site. It needn't be the lowest there, nor its charge the stable one. The cell has one defect for about 100 O, and a uniform background cancels any charge. Its O are matched to the perfect film's by the least movement, which also names any vacant site, and a distance from the defect is from the nearest of that site and its H. r²SCAN and LAK are meta-GGAs, and HSE06 is a screened hybrid. A quadrupole coupling, as NMR sees it, is C_Q = eQV_zz/h, where V_zz is the largest principal value in size of the electric field gradient at the nucleus, with the atoms at rest and no spin. η is that tensor's asymmetry, from 0 to 1, and near 1 the sign of C_Q means little. Q is 2.85783 for ²H, −25.58 for ¹⁷O, 772 for ¹¹⁵In, 107 for ⁷¹Ga and 122 for ⁶⁷Zn, in mb (Pyykkö, Mol. Phys. 116, 1328, 2018), the last good to 8%. The cores are frozen, so their polarisation is left out. The atoms described are any H, any hydroxyl's O, the nearest metal to any H on metal and, where electrons are trapped, the nearby metal or pair of metals whose spheres gain most s electrons in r²SCAN. Beside an H, those must also match the metals that hold the electrons in our DFT code. If that leaves no O or no metal, the most changed one is added, which is that within 4 Å whose 1s level the defect moves most, up or down. In, Ga and Zn count as bonded to O within 2.65, 2.35 and 2.5 Å, and to H within 2.45, 2.2 and 2.25, and H to O within 1.3.", "film's_making": "The film is modelled by 6 cubic, periodic and stoichiometric cells of 150 atoms, with no surface and no hydrogen of their own. A learned potential cooled each from a melt, at 30 K/ps from 1,900 to 700 K, at no pressure. Most compositions were cooled more slowly, but those like this one then tend to crystallise. 2 more of this film's cells were dropped for beginning to crystallise. r²SCAN relaxed the cells to zero pressure, though a cube keeps a shear stress of about 1 GPa, and aged them: it put a vacancy (neutral, and +2) or a proton at each O, or a hydride beside each metal atom, relaxed, undid that and relaxed again, and kept any form that was over 0.04 eV lower with no O–O or metal–metal bond. A wider search can still find lower ones. A sputtered or ALD film isn't made so, and its structure may differ.", "known_errors": "Against PySCF's r²SCAN with all electrons in 11 small molecules, the gradients at In, Ga and Zn were on average 10 to 12% too small with the usual potentials, and 2 to 4% with semicore ones, which free the next s and p shells. With either they were about 4% too small at O, and 3% too large at H. In four cells of amorphous InGaZnO₄, semicore potentials raised In's by 10%, Ga's by 9% and Zn's by 4%. No value here is corrected for that. In five defects' cells with the usual potentials, a cutoff of 600 eV or four k-points moved an element's in r²SCAN by under 1% on average. No larger cell was tried, and no second code has repeated a film.", "lab_check": "Against seven measured couplings of Zn, Ga and O in crystalline oxides and hydroxides, r²SCAN's median miss was 20%, which misses our bar of 15%, LAK's 20% and HSE06's 18%. r²SCAN's were 20 to 26% too small at three Ga, 43% at the one Zn, and up to 17% too large at three O. With semicore potentials, which we tried afterwards, its median miss was 18%. We found none at In or H, or in a film.", "series": "Quadrupole couplings: added H atoms in amorphous In–Zn oxide (In:Zn = 1:5)", "cell": {"name": "cell 6, site 99", "atoms_with_no_defect": "In12 Zn60 O78", "side_Å": 12.22, "film's_density_g/cm³": 5.92}, "charge": "+1", "hydrogen_is": "a hydroxyl", "atoms_within_4_Å_of_the_defect_or_described_below,_by_their_numbers_in_this_cell,_xyz_in_Å": "H 150: 0.00 0.00 0.00; O 131: -0.43 0.30 0.82; O 74: 1.04 -0.66 -1.92; Zn 69: 0.79 1.89 1.24; Zn 70: -2.05 1.23 -0.28; Zn 36: 0.06 -1.39 2.02; O 78: -0.42 2.03 -1.40; O 124: 2.36 1.06 0.31; O 147: 1.27 -2.25 0.72; Zn 25: 2.66 -0.85 0.38; Zn 59: 0.71 -2.53 -1.05; In 0: 1.79 1.31 -1.84; Zn 27: -2.18 -2.14 0.12; O 79: -2.98 -0.47 -0.69; Zn 43: -0.60 -1.04 -2.91; O 127: -1.20 -2.51 -1.52; O 130: -1.53 -2.52 2.05; O 125: 1.57 -0.95 3.10; O 135: 0.37 1.83 3.22; Zn 60: -1.84 1.87 -2.81; O 138: -3.36 1.63 1.10", "nuclei": [{"nucleus": "²H of atom 150", "is": "a hydroxyl's H", "neighbours_(and_how_many_O_each_metal_has)": "nearest O at 0.975 and 2.28 Å; its O has Zn at 2.04 Å (4 O), Zn at 2.13 Å (4 O), Zn at 2.17 Å (5 O)", "C_Q_MHz": {"r²SCAN": 0.273, "LAK": 0.272, "HSE06": 0.274}, "η": {"r²SCAN": 0.02, "LAK": 0.02, "HSE06": 0.01}}, {"nucleus": "¹⁷O of atom 131", "is": "a hydroxyl's O", "neighbours_(and_how_many_O_each_metal_has)": "Zn at 2.04 Å (4 O), Zn at 2.13 Å (4 O), Zn at 2.17 Å (5 O); H at 0.975 Å", "from_the_defect_Å": 0.97, "in_the_perfect_film": "Zn at 1.88 Å (4 O), Zn at 1.90 Å (4 O), Zn at 1.94 Å (4 O)", "moved_from_there_Å": 1.44, "in_the_perfect_film_in_r²SCAN": {"C_Q_MHz": -2.72, "η": 0.94}, "C_Q_MHz": {"r²SCAN": -5.69, "LAK": -6.1, "HSE06": -5.71}, "η": {"r²SCAN": 0.36, "LAK": 0.33, "HSE06": 0.37}}, {"nucleus": "⁶⁷Zn of atom 36", "is": "the most changed metal within 4 Å", "neighbours": "O at 1.92, 1.95, 1.97 and 2.13 Å; nearest metal Zn at 2.94 Å", "from_the_defect_Å": 2.45, "in_the_perfect_film": "O at 1.86, 1.87 and 1.94 Å; nearest metal Zn at 2.86 Å", "moved_from_there_Å": 0.45, "in_the_perfect_film_in_r²SCAN": {"C_Q_MHz": 50.7, "η": 0.55}, "C_Q_MHz": {"r²SCAN": -20.7, "LAK": -21.2, "HSE06": -21.8}, "η": {"r²SCAN": 0.7, "LAK": 0.69, "HSE06": 0.68}}], "other_atoms_within_4_Å": {"columns": "the atom (and its neighbours), its distance from the defect in Å, C_Q in MHz in the perfect film in r²SCAN, the same here in r²SCAN, LAK and HSE06, and η here in r²SCAN", "rows": ["O 74 (InZn3) 2.28 -2.71 -2.84 -2.64 -3.01 0.24", "Zn 69 (4 O) 2.39 -23.2 26.3 26.9 26.4 0.32", "Zn 70 (5 O, was 4 O) 2.41 -25.0 -11.8 -12.0 -12.5 0.47", "O 78 (In2Zn2, was In2Zn) 2.50 3.42 -2.98 -2.83 -3.09 0.39", "O 124 (InZn3) 2.61 -2.93 -2.46 -2.37 -2.49 0.56", "O 147 (Zn4) 2.68 -1.88 -2.07 -2.01 -2.09 0.32", "Zn 25 (4 O) 2.82 16.5 -16.4 -16.7 -17.0 0.70", "Zn 59 (4 O) 2.83 19.5 25.2 25.6 25.7 0.69", "In 0 (6 O) 2.88 188 -147 -148 -156 0.34", "Zn 27 (4 O) 3.05 30.5 29.2 29.8 29.6 0.59", "O 79 (InZn3) 3.10 1.02 1.43 1.40 1.51 0.52", "Zn 43 (4 O) 3.15 -27.1 -26.3 -26.6 -27.2 0.65", "O 127 (Zn4) 3.17 3.69 3.80 3.67 3.90 0.35", "O 130 (Zn5, was Zn4) 3.59 3.12 -2.65 -2.55 -2.74 0.97", "O 125 (In2Zn) 3.61 4.84 4.98 4.72 5.20 0.17", "O 135 (InZn3) 3.72 2.28 -1.74 -1.63 -1.82 0.67", "Zn 60 (4 O) 3.84 -14.9 -11.8 -12.1 -12.5 0.74", "O 138 (InZn3) 3.89 3.53 3.40 3.19 3.54 0.73"]}, "run_times": ["r²SCAN ground state, with core levels and field gradients, in VASP, 2 runs (150 to 151 atoms): 336 to 516 s each on 16 vCPUs (AMD EPYC).", "LAK ground state, with core levels and field gradients, in VASP (151 atoms): 581 s on 16 vCPUs (Intel Xeon).", "HSE06 ground state, with core levels and field gradients, in VASP (151 atoms): 1,884 s on 16 vCPUs (AMD EPYC)."]}